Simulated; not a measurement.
{"formula": "K2Ag4S3", "space_group": "C2/m", "property": "point defect", "of": {"defect": "interstitial K"}, "method": {"name": "r²SCAN supercell at one k-point, searched from several starting structures in PBEsol, corrected for its size, and set against HSE06's band edges", "program": "VASP 6.6.1, with our DFT code for the band edges and the permittivity, and pydefect 0.10.1 for the correction"}, "notes": ["Only its likeliest places were calculated, so a lower one may have been missed. Only the nearest neighbours are listed, so longer bonds may be left out.", "The remaining notes are on the crystal's structure and ground state.", "r²SCAN puts Cu's and Ag's filled d levels too high, so such a compound's gap is typically 0.6 to 1.1 eV too narrow, and can close."], "caution": "Some of these results are doubtful; see the notes after them.", "structure": {"cell": {"a": 17.573, "b": 4.265, "c": 11.586, "beta": 108.25}, "sites": [["K", "4i", 0.1679, 0, 0.3404], ["K", "4i", 0.3134, 0, 0.1587], ["Ag", "4i", 0.092, 0, 0.0111], ["Ag", "4i", 0.0888, 0, 0.5848], ["Ag", "4i", 0.4777, 0, 0.8677], ["Ag", "4i", 0.4868, 0, 0.6223], ["S", "4i", 0.0332, 0, 0.7753], ["S", "4i", 0.3378, 0, 0.886], ["S", "4i", 0.354, 0, 0.4595]], "relaxed_in": "r²SCAN", "starting_structure": "a measured one from the Crystallography Open Database"}, "values": {"host_band_gap_eV": 0.88, "stable_charges": [1, 0], "transition_levels": [{"charges": "+1/0", "above_valence_band_eV": 0.86, "below_conduction_band_eV": 0.02, "kind": "shallow donor"}], "formation_energy_with_fermi_level_at_valence_band_top_eV": {"+1": 1.08, "0": 1.94}, "formation_energy_with_fermi_level_in_mid_gap_eV": 1.52, "growth_for_these_energies": {"favours_the_defect": "most", "chemical_potentials_from_elements_at_0_K_eV": {"K": -1.8}, "in_equilibrium_with": ["elemental Ag", "solid KAgS (structure by analogy)"]}, "opposite_growth": {"chemical_potentials_from_elements_at_0_K_eV": {"K": -2.01}, "in_equilibrium_with": ["solid KAg₅S₃ from the Materials Project", "solid K₂S₃ from the Materials Project"], "adds_to_formation_energy_eV": 0.21}}, "ground_state": {"method": "r²SCAN", "program": "our DFT code", "energy_above_hull_meV_per_atom": 0, "magnetic_order": "none"}, "notes_on_the_results": {"notes": ["Charges from +1 to −1 were calculated, in a supercell of 54 atoms whose images lie 10.9 Å apart. There, at one mean-value k-point, away from Γ, VASP relaxed six defect structures with PBEsol, and then, with r²SCAN, the best at each charge that the defect held. A relaxation stops, often at its first step in the second functional, once it is predicted to gain under 4 meV more in the first or 8 meV in the second, and that gain is counted. One that runs out of steps may have up to 50 meV left. The size correction (after Kumagai and Oba) uses a static permittivity of 8 to 22 by axis, from our DFT code's perturbation theory with r²SCAN. That functional gives this crystal a direct gap of only 0.38 eV, so the permittivity is a rough one, from a coarse k-mesh that avoids the points of high symmetry.", "Aligned by the mean electrostatic potential, HSE06's valence-band top lies 0.42 eV below r²SCAN's, and its conduction-band bottom 0.09 eV above r²SCAN's, whose gap is 0.37 eV with the supercell's settings. Unless it is said below, a deep level stays put while those edges move, so its depth changes by that edge's shift.", "The level (+1/0) is shallow: no deeper state of its electron was found by a search that began in PBEsol, and a hydrogen-like model with a calculated band mass of 0.32 free-electron masses binds it by roughly 0.022 eV.", "At a charge of +1, it has 4 S at 2.94 to 3.00 Å, 3 K at 2.95 to 3.49 Å and 1 Ag at 3.14 Å.", "From its element at 0 K, whatever else that would form, it costs 1.80 eV less."], "on_the_method": {"known_error": "This sort of defect wasn't checked systematically, but donors' levels deeper than 0.1 eV were 0.4 eV from measured ones on average, and anion vacancies' 0.6 eV; formation energies were 0.5 eV off for Schottky and Frenkel pairs, nearly all in halides, and a like calculation of neutral oxygen vacancies was 0.8 eV off."}}, "run_times": {"this_property": ["Our DFT code, r²SCAN single point (18 atoms, 36 k-points): 22 s on 4 vCPUs (Intel Xeon).", "Our DFT code, HSE06 single point, 2 runs (18 atoms, 60 k-points): 3.1 to 3.4 min each on 32 vCPUs (Intel Xeon).", "Our DFT code, r²SCAN single point with band energies (18 atoms, 60 k-points, bands at 4 k-points): 51 s on 4 vCPUs (Intel Xeon).", "Our DFT code, r²SCAN DFPT permittivity and Born charges with their ground state (18 atoms, 25 k-points): 9.2 min on 16 vCPUs (Intel Xeon).", "Our DFT code, r²SCAN DFPT Γ-point phonons with their ground state (18 atoms, 25 k-points): 14 min on 16 vCPUs (AMD EPYC).", "pydefect, finite-size charge corrections, 6 runs: 2 to 3 s each on 4 vCPUs, summing to 13 s.", "Its runs, timed or not, include those on the perfect crystal, and any on an element, but not those behind its hull of competing phases."]}}